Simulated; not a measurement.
{"formula": "Sr2LaPt4Sn3", "space_group": "P-4m2", "property": "Bader charges", "method": {"name": "r²SCAN, with Bader's analysis of the density", "program": "our DFT code", "known_error": "In our tests on over 100 crystals, our DFT code's and VASP's mean charges of an element differed by 0.01 e in the median, and by about 0.3 e at most, in perchlorates, where our DFT code's match a calculation with all the electrons."}, "notes": ["Sites are numbered by element in the order of the structure's list, and are given only where an element's atoms differ by 0.05 e or more.", "A Bader charge is not an oxidation state: in a salt it's usually smaller, and in an alloy it also counts how the atoms share the space.", "Our own script averages the atoms' charges, and gives any maximum of the density on a bond between two like atoms of a non-metal or metalloid to those atoms.", "Electrons between the atoms, as in an electride, count as an atom's unless the density has a maximum there.", "The values leave out spin–orbit coupling."], "structure": {"cell": {"a": 4.752, "c": 10.988}, "sites": [["Sr", "2g", 0, 0.5, 0.2792], ["La", "1a", 0, 0, 0], ["Pt", "1c", 0.5, 0.5, 0.5], ["Pt", "1d", 0, 0, 0.5], ["Pt", "2g", 0, 0.5, 0.8544], ["Sn", "1b", 0.5, 0.5, 0], ["Sn", "2g", 0, 0.5, 0.6158]], "relaxed_in": "r²SCAN", "starting_structure": "a calculated one from the Alexandria database"}, "values": {"mean_charges_e": {"Sr": 1.44, "La": 1.42, "Pt": -1.32, "Sn": 0.34}, "charges_of_unlike_sites_e": {"Pt1": -1.11, "Pt2": -1.15, "Pt3": -1.52, "Sn1": -0.04, "Sn2": 0.52}, "mean_basin_volumes_Å3": {"Sr": 20.1, "La": 22.3, "Pt": 29.1, "Sn": 23.1}}, "ground_state": {"method": "r²SCAN", "program": "our DFT code", "energy_above_hull_meV_per_atom": 75, "magnetic_order": "none"}, "run_times": {"this_property": ["Our DFT code, r²SCAN single point with Bader charges (10 atoms, 384 k-points): 46 s on 4 vCPUs (AMD EPYC)."]}}